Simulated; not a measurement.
{"formula": "SrV3(BO3)4", "space_group": "P1", "property": "electric field gradients and quadrupole couplings", "method": {"name": "r²SCAN+U (U = 1 eV on V)", "program": "dft", "known_error": "In our tests on 74 crystals, none a known magnet or with a U, 83 quadrupole couplings lay typically 10% from the measured ones, but small ones can be far off, and in four salts with nearly degenerate d orbitals Fe's Mössbauer splittings were mostly 1.6 to 3 times too large."}, "notes": ["The gradients are for atoms at rest. Vzz is the tensor's principal value of largest size. A coupling is the size of eQVzz/h, for the isotope's tabulated quadrupole moment Q (Stone, IAEA, INDC(NDS)-0833, 2021). A site's number counts its element's sites in the structure's order.", "The gradients are those of the magnetic state, whose order, uneven filling of the orbitals or slight distortion can give a site a gradient or an asymmetry that the structure's symmetry forbids. Where it makes a site's atoms differ, the largest is given. An NQR line leaves out the hyperfine field of that order, which would split it.", "The remaining notes are on the crystal's structure and ground state.", "In our tests on oxides, the gap in r²SCAN with a U missed measured ones by 0.5 eV on average, and was about as often too wide as too narrow.", "r²SCAN+U can choose the wrong magnetic order, or give one to a crystal that really has none.", "With a U, an order of the d orbitals can distort a crystal far more than it really does."], "caution": "Some of these results are doubtful; see the notes after them.", "values": {"sites": {"Sr": {"Vzz_1e21_V_per_m2": -3.82, "asymmetry": 0.36, "isotope": "87Sr", "quadrupole_coupling_size_MHz": 28.2, "highest_NQR_line_MHz": 4.64}, "V1": {"Vzz_1e21_V_per_m2": -6.77, "asymmetry": 0.21, "isotope": "51V", "quadrupole_coupling_size_MHz": 8.51, "highest_NQR_line_MHz": 1.82}, "V2": {"Vzz_1e21_V_per_m2": 4.53, "asymmetry": 0.87, "isotope": "51V", "quadrupole_coupling_size_MHz": 5.69, "highest_NQR_line_MHz": 1.12}, "V3": {"Vzz_1e21_V_per_m2": -8.76, "asymmetry": 0.3, "isotope": "51V", "quadrupole_coupling_size_MHz": 11.0, "highest_NQR_line_MHz": 2.34}, "B1": {"Vzz_1e21_V_per_m2": 2.62, "asymmetry": 0.25, "Vzz_axis": "at 88° to its shortest bond (to O)", "isotope": "11B", "quadrupole_coupling_size_MHz": 2.57, "highest_NQR_line_MHz": 1.3}, "B2": {"Vzz_1e21_V_per_m2": 2.63, "asymmetry": 0.19, "Vzz_axis": "at 88° to its shortest bond (to O)", "isotope": "11B", "quadrupole_coupling_size_MHz": 2.58, "highest_NQR_line_MHz": 1.3}, "B3": {"Vzz_1e21_V_per_m2": 2.81, "asymmetry": 0.1, "Vzz_axis": "at 90° to its shortest bond (to O)", "isotope": "11B", "quadrupole_coupling_size_MHz": 2.76, "highest_NQR_line_MHz": 1.38}, "B4": {"Vzz_1e21_V_per_m2": 2.67, "asymmetry": 0.13, "Vzz_axis": "at 87° to its shortest bond (to O)", "isotope": "11B", "quadrupole_coupling_size_MHz": 2.62, "highest_NQR_line_MHz": 1.31}, "O1": {"Vzz_1e21_V_per_m2": -6.55, "asymmetry": 0.82, "isotope": "17O", "quadrupole_coupling_size_MHz": 4.06, "highest_NQR_line_MHz": 1.1}, "O2": {"Vzz_1e21_V_per_m2": -5.59, "asymmetry": 1.0, "isotope": "17O", "quadrupole_coupling_size_MHz": 3.46, "highest_NQR_line_MHz": 0.916}, "O3": {"Vzz_1e21_V_per_m2": 6.37, "asymmetry": 0.77, "isotope": "17O", "quadrupole_coupling_size_MHz": 3.94, "highest_NQR_line_MHz": 1.08}, "O4": {"Vzz_1e21_V_per_m2": -8.05, "asymmetry": 0.61, "isotope": "17O", "quadrupole_coupling_size_MHz": 4.98, "highest_NQR_line_MHz": 1.41}, "O5": {"Vzz_1e21_V_per_m2": -6.77, "asymmetry": 0.98, "isotope": "17O", "quadrupole_coupling_size_MHz": 4.19, "highest_NQR_line_MHz": 1.11}, "O6": {"Vzz_1e21_V_per_m2": 5.42, "asymmetry": 0.83, "isotope": "17O", "quadrupole_coupling_size_MHz": 3.35, "highest_NQR_line_MHz": 0.912}, "O7": {"Vzz_1e21_V_per_m2": -6.06, "asymmetry": 0.84, "isotope": "17O", "quadrupole_coupling_size_MHz": 3.75, "highest_NQR_line_MHz": 1.02}, "O8": {"Vzz_1e21_V_per_m2": -7.21, "asymmetry": 0.94, "isotope": "17O", "quadrupole_coupling_size_MHz": 4.47, "highest_NQR_line_MHz": 1.19}, "O9": {"Vzz_1e21_V_per_m2": -6.99, "asymmetry": 0.83, "isotope": "17O", "quadrupole_coupling_size_MHz": 4.33, "highest_NQR_line_MHz": 1.18}, "O10": {"Vzz_1e21_V_per_m2": -6.76, "asymmetry": 0.92, "isotope": "17O", "quadrupole_coupling_size_MHz": 4.18, "highest_NQR_line_MHz": 1.12}, "O11": {"Vzz_1e21_V_per_m2": 5.79, "asymmetry": 0.88, "isotope": "17O", "quadrupole_coupling_size_MHz": 3.58, "highest_NQR_line_MHz": 0.967}, "O12": {"Vzz_1e21_V_per_m2": 6.19, "asymmetry": 0.67, "isotope": "17O", "quadrupole_coupling_size_MHz": 3.83, "highest_NQR_line_MHz": 1.07}}}, "structure": {"cell": {"a": 6.04, "b": 6.106, "c": 6.133, "alpha": 103.89, "beta": 104.14, "gamma": 103.39}, "sites": [["Sr", "1a", 0, 0, 0], ["V", "1a", 0.4442, 0.9957, 0.5535], ["V", "1a", 0.5565, 0.4377, 0.9946], ["V", "1a", 0.9946, 0.544, 0.443], ["B", "1a", 0.0586, 0.4969, 0.938], ["B", "1a", 0.5, 0.9352, 0.0574], ["B", "1a", 0.5017, 0.4968, 0.503], ["B", "1a", 0.9418, 0.0525, 0.4983], ["O", "1a", 0.0278, 0.6155, 0.7806], ["O", "1a", 0.0888, 0.9073, 0.494], ["O", "1a", 0.2336, 0.3874, 0.9733], ["O", "1a", 0.3524, 0.6342, 0.4968], ["O", "1a", 0.3898, 0.9741, 0.2243], ["O", "1a", 0.5, 0.0802, 0.9104], ["O", "1a", 0.5034, 0.3525, 0.6486], ["O", "1a", 0.6143, 0.7681, 0.0246], ["O", "1a", 0.649, 0.4967, 0.3612], ["O", "1a", 0.7759, 0.0187, 0.6116], ["O", "1a", 0.9058, 0.4814, 0.0757], ["O", "1a", 0.9709, 0.2189, 0.3859]], "relaxed_in": "r²SCAN+U (U = 1 eV on V)", "starting_structure": "a calculated one from the Alexandria database"}, "ground_state": {"method": "r²SCAN+U", "program": "dft", "energy_above_hull_meV_per_atom": 43, "magnetic_order": "ferromagnetic"}, "notes_on_the_results": {"notes": ["By Löwdin's projections, B2's p orbital along the axis of Vzz holds 0.52 electrons, and the two across it 0.64 each on average; B3's p orbital along the axis of Vzz holds 0.48 electrons, and the two across it 0.63 each on average; B4's p orbital along the axis of Vzz holds 0.52 electrons, and the two across it 0.64 each on average. These counts move charge from anions to cations, so they compare only between sites with like neighbours, and to about 0.03 electron. In our tests an imbalance of under 0.2 electron followed the gradient poorly.", "Where the asymmetry is near 1, Vzz's sign and axis say little.", "The remaining notes are on the crystal's structure and ground state.", "The crystal's relaxation began in space group R32 with 20 atoms in the primitive cell, and didn't keep that symmetry.", "The electrons with a U may settle in several states, and this is the lowest that a search found in this cell."]}, "run_times": {"this_property": ["r²SCAN+U single point with electric field gradients (20 atoms, 8×8×8 k-mesh, spin-polarised): 4.4 min on 16 vCPUs (AMD EPYC).", "r²SCAN+U single point (20 atoms, 8×8×8 k-mesh, spin-polarised): 5.0 min on 16 vCPUs (AMD EPYC).", "Together these used 2.5 vCPU-hours."]}}